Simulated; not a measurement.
{"formula": "TlAlW2O8", "space_group": "P-3m1", "property": "Bader charges", "method": {"name": "r²SCAN, with Bader's analysis of the density", "program": "our DFT code", "known_error": "In our tests on over 100 crystals, our DFT code's and VASP's mean charges of an element differed by 0.01 e in the median, and by about 0.3 e at most, in perchlorates, where our DFT code's match a calculation with all the electrons."}, "notes": ["Sites are numbered by element in the order of the structure's list, and are given only where an element's atoms differ by 0.05 e or more.", "A Bader charge is not an oxidation state: in a salt it's usually smaller, and in an alloy it also counts how the atoms share the space.", "Our own script averages the atoms' charges, and gives any maximum of the density on a bond between two like atoms of a non-metal or metalloid to those atoms.", "The values leave out spin–orbit coupling.", "The remaining notes are on the crystal's structure and ground state.", "In a wide-gap oxide of Ti, V, Nb, Ta, Mo or W, the gap in r²SCAN is typically 0 to 15% below the measured edge of absorption, by our tests.", "With spin–orbit coupling a gap in r²SCAN is usually too narrow, so it needn't be nearer the real one than the gap without."], "values": {"mean_charges_e": {"Tl": 0.87, "Al": 2.62, "W": 2.98, "O": -1.18}, "charges_of_unlike_sites_e": {"O1": -1.02, "O2": -1.23}, "mean_basin_volumes_Å3": {"Tl": 28.0, "Al": 3.2, "W": 12.0, "O": 17.2}}, "structure": {"cell": {"a": 5.582, "c": 7.377}, "sites": [["Tl", "1a", 0, 0, 0], ["Al", "1b", 0, 0, 0.5], ["W", "2d", "1/3", "2/3", 0.2743], ["O", "2d", "1/3", "2/3", 0.0382], ["O", "6i", 0.1579, 0.8421, 0.35]], "relaxed_in": "r²SCAN", "starting_structure": "a calculated one from the Alexandria database"}, "ground_state": {"method": "r²SCAN", "program": "our DFT code", "energy_above_hull_meV_per_atom": 18, "magnetic_order": "none"}, "notes_on_the_results": {"notes": ["The basins leave out 3% of the cell, where the density is under 0.001 electrons per bohr³."]}, "run_times": {"this_property": ["Our DFT code, r²SCAN single point with Bader charges (12 atoms, 240 k-points): 17 s on 4 vCPUs (Intel Xeon)."]}}